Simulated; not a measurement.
{"formula": "Y3SbSe", "space_group": "Pnma", "property": "Mössbauer parameters", "of": {"nucleus": "121Sb"}, "method": {"name": "r²SCAN+rVV10", "program": "dft", "known_error": "In our tests its isomer shifts missed 16 measured ones by 0.5 mm/s on average, and its quadrupole couplings missed 83 measured ones of various elements, three of them Sb's, by 10% in the median."}, "notes": ["The parameters are for atoms at rest. Velocities are for the γ ray of 37.13 keV. The coupling is eQVzz, for the ground level's tabulated quadrupole moment Q of −543 mb (Stone, IAEA, INDC(NDS)-0833, 2021).", "The hyperfine field rests on the calculated magnetic order, leaves out its orbital and dipolar parts, and isn't given as a value. At Sb in Pd₂MnSb it was 15% too large (Phys. Rev. C 13, OSTI 7362589).", "The isomer shift is against InSb, from the density at the nucleus by a straight line that is fitted to the measured shifts of 16 sites. In our tests that line put InSb itself at +0.47 mm/s, and not at zero. How well it ranks similar crystals hasn't been tested.", "Spin–orbit coupling is left out, which can move the gradients at and beside Sb. In our tests it moved some heavy elements' by next to nothing, and Bi's in Bi₂Se₃ by over half.", "The gradients are those of the magnetic state, whose order, uneven filling of the orbitals or slight distortion can give a site a gradient or an asymmetry that the structure's symmetry forbids.", "The remaining notes are on the crystal's structure and ground state.", "r²SCAN+rVV10 can give a metal moments that are too large, or that the real one lacks, and can choose the wrong order."], "caution": "The crystal's structure or ground state is in some doubt; see the notes after the results.", "structure": {"cell": {"a": 8.671, "b": 4.135, "c": 14.852}, "sites": [["Y", "4c", 0.0306, 0.25, 0.1153], ["Y", "4c", 0.1556, 0.25, 0.524], ["Y", "4c", 0.3032, 0.25, 0.7789], ["Sb", "4c", 0.424, 0.25, 0.1788], ["Se", "4c", 0.1667, 0.25, 0.9459]], "relaxed_in": "r²SCAN+rVV10", "starting_structure": "a calculated one from the Alexandria database"}, "values": {"sites": {"Sb": {"isomer_shift_mm_per_s": 1.69, "quadrupole_coupling_mm_per_s": 4.87, "Vzz_1e21_V_per_m2": -11.1, "asymmetry": 0.72, "Vzz_axis": "along b", "contact_hyperfine_field_T": null}}}, "ground_state": {"method": "r²SCAN+rVV10", "program": "dft", "energy_above_hull_meV_per_atom": 44, "magnetic_order": "antiferromagnetic", "kind_of_order_is_decided_in_this_method": false}, "notes_on_the_results": {"notes": ["At Sb the calculation gives a contact hyperfine field of size 2.4 T.", "By Löwdin's projections, Sb's valence shell holds 1.50 s and 3.90 p electrons, of which the p orbital along the axis of Vzz holds 1.33 electrons, and the two across it 1.28 each on average. These counts move charge from anions to cations, so they compare only between sites with like neighbours, and to about 0.03 electron. In our tests an imbalance of under 0.2 electron followed the gradient poorly. In a few test crystals an s electron was worth about −19 mm/s of shift, and a p electron +1.", "The remaining notes are on the crystal's structure and ground state.", "The magnetic order is undecided, since the lowest states are too close to rank with confidence."]}, "run_times": {"this_property": ["r²SCAN+rVV10 single point with electric field gradients, 2 runs (20 atoms, spin-polarised): 4.2 min (180 k-points) and 11 min (330 k-points) on 16 vCPUs (Intel Xeon).", "r²SCAN+rVV10 single point (20 atoms, 180 k-points, spin-polarised): 5.1 min on 16 vCPUs (Intel Xeon).", "Together these used 5.4 vCPU-hours."]}}